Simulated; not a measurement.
{"step": "Ta(CH3)3Cl2* + AlCl2* → Ta(CH3)3Cl* + AlCl3*", "face": "Al₃Ta(110)", "about": "Part of a network of reactions for the thermal atomic layer deposition of Al3Ta on itself. The slab was cut from the crystal at rev-vdW-DF2's lattice (a = 3.846, c = 8.550 Å), and is 8.1 Å thick, with its lowest 57% of atoms held and Al outermost. In rev-vdW-DF2 it had the lowest surface energy of 23 endings of 9 low-index faces that aren't polar, each in its smallest cell, at chemical potentials midway between those of the film's equilibria with its two neighbouring solids. In rev-vdW-DF2's tests of this slab with Cl, CO and an adatom, a finer k-mesh than the energies' moved an energy of adsorption by up to 0.01 eV (0.7%), a wider cell (where the site was the same) by 0.01 eV (0.6%), and more held layers by 0.04 eV (2.3%), where the percentages are of those energies' mean size.", "method": "Plane-wave PAW DFT in our DFT code. rev-vdW-DF2 made the structures and vibrations, from starts that learned potentials proposed, and r²SCAN+rVV10, optB88-vdW and RPBE are single points on those structures. optB88-vdW is close kin to rev-vdW-DF2, so their agreement shows little, and RPBE has no dispersion, so it binds large fragments too weakly. A star marks what is adsorbed. Each fragment is alone in its cell on a clean face, where a film that grows is crowded and rough. Energies are electronic, with no zero-point energy unless they say so. The slab is Al66Ta18, with its lowest 48 atoms held, in a cell of 1.40 nm² by 27.5 Å, with a dipole correction. Its k-mesh is 2×2 shifted for structures and 3×3 for energies, which are extrapolated from a Gaussian smearing of 0.2 eV. Each energy had a search for lower electronic states. rev-vdW-DF2's also tested for a magnet, and the other methods have spin only where it found one. Wavenumbers are with the slab held still, so by the reduced mass the stretch of a bond to one of its atoms is too low, by up to about half where that atom is much the lighter. Reactants and products are each at their lowest found, and apart, from runs that aren't among those timed here. For a metal complex that any cycle doses, a whole silane, H2, O2, O3 and N2O, that is only among the forms in which it lands from the gas. Atoms count as bonded within 1.22 times the sum of their covalent radii plus 0.1 Å, and hollows of different stacking aren't told apart.", "search": "The learned potential PET-MAD began 18 scans and 40 guesses with the bonds half made, and refined the lowest, which it also tried at 24 other places. Another learned potential climbed from 32 copies of the lowest tops. DFT tried 3 of the lowest paths, and a lower one may exist. Moves between sites and conformers are taken to be faster than the step. One calculator jumped between all these structures, which is the likely cause of any warning on its trajectory's energy.", "known_errors": ["Against 15 barriers of small molecules on Ru, Rh, Ir and NiAl, derived from measurements (three are those of functionals that match molecular beams, one of them RPBE), the mean absolute error was 0.41 eV (46% of the mean size) in rev-vdW-DF2, 0.50 (55%) in r²SCAN+rVV10, 0.35 (39%) in optB88-vdW and 0.16 (18%) in RPBE. On average rev-vdW-DF2 put the 7 from the gas 0.56 eV (77%) too low, the 5 splittings on the surface 0.29 eV (31%) too low and the 3 recombinations 0.28 eV (22%) too high. In rev-vdW-DF2, 29 differences between them of over 0.2 eV (0.87 on average) were 58% off, and 86% had the right sign. So rev-vdW-DF2 missed our pass mark (0.2 eV and 25%, with differences under 50% off and 85% right in sign). RPBE met it. Trends between faces are barely tested. No measured case had a halogen, a precursor or a large ligand, or was on Mo or a silicide.", "In all 26 whole reactions that were checked against tabulated enthalpies (of metal halides, carbonyls and RuO₄), all four methods put the way from the gaseous precursor to the film too far uphill, by a mean 1.6 to 1.9 eV a molecule (47% to 57% of the mean size). Their spread doesn't show this error, and how it's shared among the steps is unknown.", "A random 162 steps were searched again on PET-MAD alone, about three times as hard and from another seed. In rev-vdW-DF2 its top was over 0.1 eV lower (about 14% of a typical barrier) in 24, and that much higher in 11. Only 10 of the lower ones were converged saddles that lead to the products, and those were at most 0.5 eV lower.", "As a test of the program alone, VASP made r²SCAN+rVV10 single points on the same structures for 1099 steps of smaller fragments without spin. Its barriers differed from our DFT code's by a mean 0.004 eV (0.6% of their mean size), and by at most 0.03."], "outcome": "On the lowest proposed path DFT found no saddle, and its start relaxed straight to the products. The top is no stationary point: DFT relaxed it with its reacting coordinates held where PET-MAD's path was highest, and with springs on any other bond within the adsorbate that was about to part. Its distances from the slab were held too, as a first relaxation slid away from that point or was otherwise unsound.", "reaction_energy_eV": {"rev-vdW-DF2": -2.29, "r²SCAN+rVV10": -2.4, "optB88-vdW": -2.14, "RPBE": -1.43, "range": "0.97 eV, 47% of their mean size (0.26 eV without RPBE)", "signs": "agree"}, "in_rev-vdW-DF2": {"apart": {"Ta(CH3)3Cl2*": "Cl to 1 Al", "AlCl2*": "Al to 4 Al and 1 Ta; Cl to 1 Al", "AlCl3*": "Al to 4 Al and 1 Ta; Cl to 1 Al (×2)", "Ta(CH3)3Cl*": "Ta to 4 Al and 1 Ta; C to 1 Al (×3); Cl to 1 Al"}, "along_the_path": {"top": {"eV_against_the_top_on_the_structures_mesh": 0.0, "parting_Ta1–Cl15_Å": 2.75, "forming_Cl15–Al16_Å": 2.95, "bonded": "Cl to 1 Al (×2); Al to 4 Al and 1 Ta"}, "after": {"eV_against_the_top_on_the_structures_mesh": -0.42, "parting_Ta1–Cl15_Å": 4.65, "forming_Cl15–Al16_Å": 2.3, "bonded": "Cl to 1 Al (×2); Al to 4 Al and 1 Ta"}}, "at_the_top": {"bonds_to_the_slab_Å": {"Cl15–Al(s)": [2.38], "Al16–Ta(s)": [2.62], "Al16–Al(s)": [2.8, 2.83, 3.06, 3.12], "Cl18–Al(s)": [2.5]}, "own_bonds_Å": {"Ta1–C2": 2.14, "Ta1–C6": 2.14, "Ta1–C10": 2.16, "Ta1–Cl14": 2.27, "Ta1–Cl15": 2.75, "Ta1–Cl17": 2.67, "Al16–Cl17": 2.27, "Al16–Cl18": 2.28}, "bader_charge_e": -0.83, "bader_charges_e": {"Ta1": 2.23, "C2": -0.47, "C6": -0.45, "C10": -0.43, "Cl14": -0.52, "Cl15": -0.79, "Al16": 1.13, "Cl17": -0.78, "Cl18": -0.86}, "work_function_eV": {"clean": 4.01, "with_it": 3.85}, "d_band_centre_of_the_bonded_atoms_when_clean_eV": 0.47, "largest_move_of_a_slab_atom_Å": 0.13, "wavenumbers_cm-1": "20i 22 32 36 50 57 77 84 98 102 114 133 138 142 149 162 180 187 191 197 217 224 238 260 347 375 388 469 481 506 531 545 586 591 616 715 1138 1156 1166 1347 1357 1359 1369 1373 1382 2853 2873 2921 2933 2962 2985 2998 3000 3042", "structure_Å": "Ta1 0.00 0.00 4.54; C2 -0.06 1.76 5.76; H3 -0.77 1.62 6.59; H4 -0.39 2.64 5.17; H5 0.93 1.99 6.18; C6 -1.29 0.45 2.89; H7 -1.96 -0.39 2.62; H8 -0.85 0.84 1.96; H9 -1.93 1.25 3.33; C10 1.78 -1.05 5.18; H11 2.72 -0.86 4.65; H12 1.85 -0.66 6.22; H13 1.63 -2.14 5.23; Cl14 -1.48 -1.29 5.68; Cl15 0.84 -1.61 2.48; Al16 2.48 0.59 1.40; Cl17 1.67 1.63 3.25; Cl18 4.10 -0.72 2.33; Al(s) 0.75 -1.58 0.10; Ta(s) 2.16 0.58 -1.21; Al(s) 3.59 -1.59 0.04; Al(s) 0.77 2.79 -0.02; Al(s) 3.56 2.82 0.03"}}, "notes": ["Ta(CH3)3Cl2* is taken as it lands from the gas, with no full bond from its Ta to the slab. A form with one may be much lower, and may be the one in which it lands on another face."], "run_times": ["a search for a fragment's poses with the learned potential PET-MAD (99 atoms): 643 s on 16 vCPUs (AMD EPYC).", "a search for a step's saddles with the learned potential PET-MAD (102 atoms): 2,135 s on 16 vCPUs (Intel Xeon).", "rev-vdW-DF2 search for a saddle and its ends in our DFT code, with the learned potential PET-MAD choosing the steps, 3 runs (102 atoms): 217 to 2,294 s each on 16 vCPUs (AMD EPYC, Intel Xeon).", "rev-vdW-DF2 relaxation of a slab in our DFT code (84 atoms): 35 s on 16 vCPUs (AMD EPYC).", "rev-vdW-DF2 single point on a slab in our DFT code, with a search for lower electronic states, 3 runs (84 to 102 atoms): 17 to 248 s each on 16 vCPUs (AMD EPYC).", "r²SCAN+rVV10 single point on a slab in our DFT code, with a search for lower electronic states, 2 runs (84 to 102 atoms): 101 to 162 s each on 16 vCPUs (AMD EPYC).", "optB88-vdW single point on a slab in our DFT code, with a search for lower electronic states, 2 runs (84 to 102 atoms): 38 to 65 s each on 16 vCPUs (AMD EPYC).", "RPBE single point on a slab in our DFT code, with a search for lower electronic states, 2 runs (84 to 102 atoms): 43 to 121 s each on 16 vCPUs (AMD EPYC, Intel Xeon).", "searches for saddles and their ends with a learned potential, and not DFT (102 atoms): 39 s on one shared H100.", "rev-vdW-DF2 relaxation of a held top in our DFT code, with the learned potential PET-MAD choosing the steps (102 atoms): 67 s on 16 vCPUs (AMD EPYC).", "rev-vdW-DF2 force constants of an adsorbate by finite differences in our DFT code, 3 runs (102 atoms): 860 to 1,376 s each on 16 vCPUs (Intel Xeon)."]}